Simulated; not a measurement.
{"formula": "NaAuPaTe3", "space_group": "P2_1/m", "property": "band gap", "method": {"name": "HSE06, without phonons or spin–orbit coupling", "program": "dft", "known_error": "We have no test on such magnets, and in our tests on four magnetic dioxides of actinides HSE06 missed the measured gap by 0.3 eV on average."}, "notes": ["Whether the gap is direct is judged in the zone of the magnetic cell, which is twice as large as the crystal's primitive cell and folds its bands.", "Spin–orbit coupling, which is left out, splits the 5f bands of protactinium, and may change this gap markedly.", "HSE06 with spin–orbit coupling isn't set up here for magnets.", "The remaining notes are on the crystal's structure and ground state.", "Few compounds of Pa have been made, so a missing competing phase is likelier than usual.", "A partly filled 5f shell has several states in r²SCAN, and a calculation can end in one that is up to 0.1 eV per atom above the lowest, with another gap and another ranking of the magnetic orders.", "The ground state's band edges weren't searched for again with spin–orbit coupling, so its gap with that may be too wide. The ground state's two gaps alone don't show whether spin–orbit coupling has inverted the bands.", "r²SCAN+rVV10 can choose the wrong magnetic order, or give one to a crystal that really has none."], "caution": "The crystal's structure or ground state is in some doubt; see the notes after the results.", "values": {"band_gap_eV": 0.77, "gap_type": "indirect", "least_direct_gap_eV": 0.81, "band_gap_with_spin_orbit_eV": null}, "structure": {"cell": {"a": 8.424, "b": 4.361, "c": 10.355, "beta": 105.64}, "sites": [["Na", "2e", 0.2274, 0.25, 0.2884], ["Au", "2e", 0.1012, 0.25, 0.5893], ["Pa", "2e", 0.6896, 0.25, 0.1753], ["Te", "2e", 0.062, 0.25, 0.8465], ["Te", "2e", 0.5835, 0.25, 0.8574], ["Te", "2e", 0.722, 0.25, 0.4731]], "relaxed_in": "r²SCAN+rVV10", "starting_structure": "a calculated one from the Alexandria database"}, "ground_state": {"method": "r²SCAN+rVV10", "program": "dft", "energy_above_hull_meV_per_atom": 42, "band_gap_eV": 0.47, "band_gap_with_spin_orbit_eV": 0.31, "magnetic_order": "antiferromagnetic"}, "notes_on_the_results": {"notes": ["HSE06 was started in more than one way, since it can stay in whichever state of an open shell it begins with.", "The run that is given began from a filling of the orbitals that a search in PBEsol+U had found, with a U on the d or f orbitals in its semilocal first stage alone.", "It ends 0.4 meV per atom below the state that HSE06 reaches from r²SCAN+rVV10's moments alone, on the same structure.", "Another state of the electrons lies only 0.4 meV per atom above this one in HSE06, and has other magnetic moments and a gap of about 0.7 eV, so the result hangs on a very small difference in energy.", "The remaining notes are on the crystal's structure and ground state.", "The ground state's moments on protactinium are the spins alone, without the orbital moments that spin–orbit coupling brings. The real moments on protactinium, and their order, may be quite different, or they may vanish.", "Against the structure on which the magnetic orders were first compared, the lowest one's relaxation strains the crystal by up to 2.1% and shifts atoms by up to 0.09 Å."]}, "run_times": {"this_property": ["HSE06 single point with band energies, 2 runs (24 atoms, 12 k-points, bands at 7 k-points, spin-polarised): 43 to 63 min each on 32 vCPUs (Intel Xeon).", "PBEsol+U single point, 2 runs (24 atoms, 4 k-points, spin-polarised): 49 s to 15 min each on 4 vCPUs (Intel Xeon).", "PBEsol+U search for the lowest filling of the orbitals (24 atoms, 4 k-points, spin-polarised, light settings): 14 min on 4 vCPUs (Intel Xeon).", "Together these used 59 vCPU-hours."]}}